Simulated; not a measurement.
{"series": "Single H atoms in oxygen vacancies in amorphous Sn–Zn oxide (Sn:Zn = 2:1)", "what_changes": "the site, named by the metals about the O that was taken out", "about": "These values are gathered from the members' own records, and the series may have further members that aren't given here. A pair of members is compared in the methods that have both. The methods disagree on it if two put it in opposite orders, each by more than any stated margin, and it's otherwise too close to tell if one is within that margin. Signs are counted likewise. A percentage is null where the mean size is within the margin. Agreement between methods doesn't show that they're right.", "quantities": [{"quantity": "the level (+1/−1) from the conduction edge, in eV", "methods_and_checks": ["Plane-wave PAW DFT, in periodic amorphous cells of 52 to 72 metal atoms that a learned potential quenched and r²SCAN relaxed. r²SCAN found the structures, and the hybrids are single points there. DD-PBE0 has 1/ε∞ of exact exchange, and HISS is a double range-separated hybrid. \"HSE06, relaxed\" is no single point, but has each structure converged again in HSE06. At each charge DFT relaxed starting structures about the site, and for a full shell that stayed there a learned potential proposed more. The lowest form at the site was taken, which needn't be the lowest in the cell. Where hops were searched, it then settled, step by step, into any lower minimum that it reaches with its electrons kept, either over less than 0.2 eV or, if that minimum is no hop away, by a way no higher than its lowest hop. Values are for the settled form unless they say otherwise. Only forms with the H on metal were searched, and a hydroxyl beside trapped electrons may lie lower, as one did by 1.1 eV in r²SCAN in a cell of amorphous SnO₂. Further electrons count as the defect's if a metal within 4.2 Å of the H has a good share of them, so their trap may be a new bond beside it. Some starts at −1 moved metals, an O or the H by 1 to 3 Å to make room for one, and how fast such a form arises is unknown. The learned potential followed up only the first round of those starts, and only where that gave a new or lower form. A formation energy has the Fermi level at the conduction edge, counts O from ½O₂ and H from ½H₂ at rest, and has Kumagai and Oba's correction for a charge's images. A level (q/q′) is the Fermi level at which those charges tie. Levels are counted from the same method's conduction edge in the perfect cell, with its atoms at rest, so a negative one is in the gap and a positive one in the band. A site that has no such form, as one that traps nothing, has no value. A random sample of defects was repeated, across some tens of amorphous oxides of In or Sn with various other cations. From each method's conduction edge, 136 levels lay on average 0.53 eV higher in r²SCAN than in the RPA with G₀W₀'s edge, and 0.38 higher in HSE06 (20 and 14% of G₀W₀'s gap). DD-PBE0's and HISS's differed from the RPA's by 2 and 4% of it (root mean squares), though their gaps are 19 and 23% wider. None of those was a one-electron level, or that of a hydroxyl's own search. Shallow forms may ionise in a larger cell. Nothing that this method gives for defects in this film has been checked against measurements. Against six measured amorphous oxides with Sn or Mg, HSE06's gaps were on average 31% too narrow, and HISS's and DD-PBE0's 12 and 15% off (root mean squares). What follows is of the same method in oxides of In, Ga and Zn alone. We found no measured thermodynamic level or formation energy of this defect in an amorphous film, so those and their trends with composition are unchecked. In crystalline ZnO, r²SCAN makes H on an O site a shallow donor, as is observed. Five of hydrogen's harmonic wavenumbers in crystalline ZnO and In₂O₃ were 5.3% from measured ones in r²SCAN (root mean square, with the stretches' anharmonicity taken out), which just misses our bar of 5%. This defect's two were 8% low and 5% high. HSE06's gap of amorphous InGaZnO₄ is 21% under measured ones, and DD-PBE0's and HISS's are 8 to 9% over."], "members": [{"member": "cell 1, site 100 (Sn2Zn)", "r²SCAN": 0.41, "HSE06": 0.27, "DD-PBE0": -0.08, "HISS": -0.08, "HSE06, relaxed": 0.2}, {"member": "cell 2, site 141 (SnZn3)", "note": "Its trapped form is shallow in r²SCAN.", "r²SCAN": 0.65, "HSE06": 0.5, "DD-PBE0": 0.16, "HISS": 0.28, "HSE06, relaxed": 0.42}, {"member": "cell 3, site 63 (SnZn2)", "r²SCAN": 0.61, "HSE06": 0.44, "DD-PBE0": 0.09, "HISS": 0.05, "HSE06, relaxed": 0.37}, {"member": "cell 4, site 80 (Sn2Zn)", "r²SCAN": 1.25, "HSE06": 1.14, "DD-PBE0": 0.8, "HISS": 0.9, "HSE06, relaxed": 1.07}, {"member": "cell 5, site 150 (Sn3)", "note": "Its trapped form is shallow in r²SCAN.", "r²SCAN": 1.29, "HSE06": 1.14, "DD-PBE0": 0.8, "HISS": 0.88, "HSE06, relaxed": 1.07}, {"member": "cell 6, site 85 (Sn3Zn)", "r²SCAN": 0.6, "HSE06": 0.4, "DD-PBE0": 0.05, "HISS": 0.01, "HSE06, relaxed": 0.32}], "agreement": {"margin": 0.05, "all methods": {"on_each_member's_sign": {"agree": 3, "disagree": 1, "too_close_to_tell": 2}, "on_each_pair's_order": {"agree": 11, "disagree": 0, "too_close_to_tell": 4}}, "HSE06 against r²SCAN": {"on_each_member's_sign": {"agree": 6, "disagree": 0}, "on_each_pair's_order": {"agree": 11, "disagree": 0, "too_close_to_tell": 4}, "mean_difference": -0.153, "mean_absolute_difference_as_percent_of_the_mean_size": 19.1, "mean_absolute_difference_in_changes_between_members_as_percent_of_their_mean_size": 8.5}, "DD-PBE0 against r²SCAN": {"on_each_member's_sign": {"agree": 4, "disagree": 1, "too_close_to_tell": 1}, "on_each_pair's_order": {"agree": 11, "disagree": 0, "too_close_to_tell": 4}, "mean_difference": -0.498, "mean_absolute_difference_as_percent_of_the_mean_size": 62.2, "mean_absolute_difference_in_changes_between_members_as_percent_of_their_mean_size": 9.2}, "HISS against r²SCAN": {"on_each_member's_sign": {"agree": 3, "disagree": 1, "too_close_to_tell": 2}, "on_each_pair's_order": {"agree": 11, "disagree": 0, "too_close_to_tell": 4}, "mean_difference": -0.462, "mean_absolute_difference_as_percent_of_the_mean_size": 57.6, "mean_absolute_difference_in_changes_between_members_as_percent_of_their_mean_size": 29.0}, "HSE06, relaxed against r²SCAN": {"on_each_member's_sign": {"agree": 6, "disagree": 0}, "on_each_pair's_order": {"agree": 11, "disagree": 0, "too_close_to_tell": 4}, "mean_difference": -0.227, "mean_absolute_difference_as_percent_of_the_mean_size": 28.3, "mean_absolute_difference_in_changes_between_members_as_percent_of_their_mean_size": 9.4}}}, {"quantity": "the level (+1/−1) from the conduction edge once each charge has made the most downhill of its lowest few hops, if any, in eV", "methods_and_checks": ["Plane-wave PAW DFT, in periodic amorphous cells of 52 to 72 metal atoms that a learned potential quenched and r²SCAN relaxed. r²SCAN found the structures, and the hybrids are single points there. DD-PBE0 has 1/ε∞ of exact exchange, and HISS is a double range-separated hybrid. \"HSE06, relaxed\" is no single point, but has each structure converged again in HSE06. At each charge DFT relaxed starting structures about the site, and for a full shell that stayed there a learned potential proposed more. The lowest form at the site was taken, which needn't be the lowest in the cell. Where hops were searched, it then settled, step by step, into any lower minimum that it reaches with its electrons kept, either over less than 0.2 eV or, if that minimum is no hop away, by a way no higher than its lowest hop. Values are for the settled form unless they say otherwise. Only forms with the H on metal were searched, and a hydroxyl beside trapped electrons may lie lower, as one did by 1.1 eV in r²SCAN in a cell of amorphous SnO₂. Further electrons count as the defect's if a metal within 4.2 Å of the H has a good share of them, so their trap may be a new bond beside it. Some starts at −1 moved metals, an O or the H by 1 to 3 Å to make room for one, and how fast such a form arises is unknown. The learned potential followed up only the first round of those starts, and only where that gave a new or lower form. A formation energy has the Fermi level at the conduction edge, counts O from ½O₂ and H from ½H₂ at rest, and has Kumagai and Oba's correction for a charge's images. A level (q/q′) is the Fermi level at which those charges tie. Levels are counted from the same method's conduction edge in the perfect cell, with its atoms at rest, so a negative one is in the gap and a positive one in the band. A site that has no such form, as one that traps nothing, has no value. A random sample of defects was repeated, across some tens of amorphous oxides of In or Sn with various other cations. From each method's conduction edge, 136 levels lay on average 0.53 eV higher in r²SCAN than in the RPA with G₀W₀'s edge, and 0.38 higher in HSE06 (20 and 14% of G₀W₀'s gap). DD-PBE0's and HISS's differed from the RPA's by 2 and 4% of it (root mean squares), though their gaps are 19 and 23% wider. None of those was a one-electron level, or that of a hydroxyl's own search. Shallow forms may ionise in a larger cell. Nothing that this method gives for defects in this film has been checked against measurements. Against six measured amorphous oxides with Sn or Mg, HSE06's gaps were on average 31% too narrow, and HISS's and DD-PBE0's 12 and 15% off (root mean squares). What follows is of the same method in oxides of In, Ga and Zn alone. We found no measured thermodynamic level or formation energy of this defect in an amorphous film, so those and their trends with composition are unchecked. In crystalline ZnO, r²SCAN makes H on an O site a shallow donor, as is observed. Five of hydrogen's harmonic wavenumbers in crystalline ZnO and In₂O₃ were 5.3% from measured ones in r²SCAN (root mean square, with the stretches' anharmonicity taken out), which just misses our bar of 5%. This defect's two were 8% low and 5% high. HSE06's gap of amorphous InGaZnO₄ is 21% under measured ones, and DD-PBE0's and HISS's are 8 to 9% over."], "members": [{"member": "cell 1, site 100 (Sn2Zn)", "r²SCAN": 1.18, "HSE06": 1.12, "DD-PBE0": 0.77, "HISS": 0.77, "HSE06, relaxed": 1.06}, {"member": "cell 2, site 141 (SnZn3)", "note": "Its trapped form is shallow in r²SCAN.", "r²SCAN": 0.65, "HSE06": 0.5, "DD-PBE0": 0.16, "HISS": 0.28, "HSE06, relaxed": 0.42}, {"member": "cell 3, site 63 (SnZn2)", "r²SCAN": 0.91, "HSE06": 0.8, "DD-PBE0": 0.45, "HISS": 0.41, "HSE06, relaxed": 0.71}, {"member": "cell 4, site 80 (Sn2Zn)", "r²SCAN": 1.25, "HSE06": 1.14, "DD-PBE0": 0.8, "HISS": 0.9, "HSE06, relaxed": 1.07}, {"member": "cell 5, site 150 (Sn3)", "note": "Its trapped form is shallow in r²SCAN.", "r²SCAN": 1.44, "HSE06": 1.27, "DD-PBE0": 0.91, "HISS": 0.84, "HSE06, relaxed": 1.21}, {"member": "cell 6, site 85 (Sn3Zn)", "r²SCAN": 0.6, "HSE06": 0.4, "DD-PBE0": 0.05, "HISS": 0.01, "HSE06, relaxed": 0.32}], "agreement": {"margin": 0.05, "all methods": {"on_each_member's_sign": {"agree": 5, "disagree": 0, "too_close_to_tell": 1}, "on_each_pair's_order": {"agree": 12, "disagree": 1, "too_close_to_tell": 2}}, "HSE06 against r²SCAN": {"on_each_member's_sign": {"agree": 6, "disagree": 0}, "on_each_pair's_order": {"agree": 13, "disagree": 0, "too_close_to_tell": 2}, "mean_difference": -0.133, "mean_absolute_difference_as_percent_of_the_mean_size": 13.3, "mean_absolute_difference_in_changes_between_members_as_percent_of_their_mean_size": 14.7}, "DD-PBE0 against r²SCAN": {"on_each_member's_sign": {"agree": 5, "disagree": 0, "too_close_to_tell": 1}, "on_each_pair's_order": {"agree": 13, "disagree": 0, "too_close_to_tell": 2}, "mean_difference": -0.482, "mean_absolute_difference_as_percent_of_the_mean_size": 47.9, "mean_absolute_difference_in_changes_between_members_as_percent_of_their_mean_size": 15.5}, "HISS against r²SCAN": {"on_each_member's_sign": {"agree": 5, "disagree": 0, "too_close_to_tell": 1}, "on_each_pair's_order": {"agree": 13, "disagree": 1, "too_close_to_tell": 1}, "mean_difference": -0.47, "mean_absolute_difference_as_percent_of_the_mean_size": 46.8, "mean_absolute_difference_in_changes_between_members_as_percent_of_their_mean_size": 31.9}, "HSE06, relaxed against r²SCAN": {"on_each_member's_sign": {"agree": 6, "disagree": 0}, "on_each_pair's_order": {"agree": 13, "disagree": 0, "too_close_to_tell": 2}, "mean_difference": -0.207, "mean_absolute_difference_as_percent_of_the_mean_size": 20.6, "mean_absolute_difference_in_changes_between_members_as_percent_of_their_mean_size": 15.6}}}, {"quantity": "the formation energy at charge +1, in eV", "methods_and_checks": ["Plane-wave PAW DFT, in periodic amorphous cells of 52 to 72 metal atoms that a learned potential quenched and r²SCAN relaxed. r²SCAN found the structures, and the hybrids are single points there. DD-PBE0 has 1/ε∞ of exact exchange, and HISS is a double range-separated hybrid. \"HSE06, relaxed\" is no single point, but has each structure converged again in HSE06. At each charge DFT relaxed starting structures about the site, and for a full shell that stayed there a learned potential proposed more. The lowest form at the site was taken, which needn't be the lowest in the cell. Where hops were searched, it then settled, step by step, into any lower minimum that it reaches with its electrons kept, either over less than 0.2 eV or, if that minimum is no hop away, by a way no higher than its lowest hop. Values are for the settled form unless they say otherwise. Only forms with the H on metal were searched, and a hydroxyl beside trapped electrons may lie lower, as one did by 1.1 eV in r²SCAN in a cell of amorphous SnO₂. Further electrons count as the defect's if a metal within 4.2 Å of the H has a good share of them, so their trap may be a new bond beside it. Some starts at −1 moved metals, an O or the H by 1 to 3 Å to make room for one, and how fast such a form arises is unknown. The learned potential followed up only the first round of those starts, and only where that gave a new or lower form. A formation energy has the Fermi level at the conduction edge, counts O from ½O₂ and H from ½H₂ at rest, and has Kumagai and Oba's correction for a charge's images. A level (q/q′) is the Fermi level at which those charges tie. Levels are counted from the same method's conduction edge in the perfect cell, with its atoms at rest, so a negative one is in the gap and a positive one in the band. A site that has no such form, as one that traps nothing, has no value. A random sample of defects was repeated, across some tens of amorphous oxides of In or Sn with various other cations. From each method's conduction edge, 136 levels lay on average 0.53 eV higher in r²SCAN than in the RPA with G₀W₀'s edge, and 0.38 higher in HSE06 (20 and 14% of G₀W₀'s gap). DD-PBE0's and HISS's differed from the RPA's by 2 and 4% of it (root mean squares), though their gaps are 19 and 23% wider. None of those was a one-electron level, or that of a hydroxyl's own search. Shallow forms may ionise in a larger cell. Nothing that this method gives for defects in this film has been checked against measurements. Against six measured amorphous oxides with Sn or Mg, HSE06's gaps were on average 31% too narrow, and HISS's and DD-PBE0's 12 and 15% off (root mean squares). What follows is of the same method in oxides of In, Ga and Zn alone. We found no measured thermodynamic level or formation energy of this defect in an amorphous film, so those and their trends with composition are unchecked. In crystalline ZnO, r²SCAN makes H on an O site a shallow donor, as is observed. Five of hydrogen's harmonic wavenumbers in crystalline ZnO and In₂O₃ were 5.3% from measured ones in r²SCAN (root mean square, with the stretches' anharmonicity taken out), which just misses our bar of 5%. This defect's two were 8% low and 5% high. HSE06's gap of amorphous InGaZnO₄ is 21% under measured ones, and DD-PBE0's and HISS's are 8 to 9% over."], "members": [{"member": "cell 1, site 100 (Sn2Zn)", "r²SCAN": 2.97, "HSE06": 2.94, "DD-PBE0": 3.32, "HISS": 3.63, "HSE06, relaxed": 3.0}, {"member": "cell 2, site 141 (SnZn3)", "r²SCAN": 2.06, "HSE06": 2.13, "DD-PBE0": 2.49, "HISS": 2.6, "HSE06, relaxed": 2.19}, {"member": "cell 3, site 63 (SnZn2)", "r²SCAN": 2.87, "HSE06": 2.89, "DD-PBE0": 3.25, "HISS": 3.57, "HSE06, relaxed": 2.97}, {"member": "cell 4, site 80 (Sn2Zn)", "r²SCAN": 2.65, "HSE06": 2.55, "DD-PBE0": 2.9, "HISS": 3.02, "HSE06, relaxed": 2.63}, {"member": "cell 5, site 150 (Sn3)", "r²SCAN": 2.46, "HSE06": 2.42, "DD-PBE0": 2.79, "HISS": 3.04, "HSE06, relaxed": 2.46}, {"member": "cell 6, site 85 (Sn3Zn)", "r²SCAN": 3.26, "HSE06": 3.17, "DD-PBE0": 3.53, "HISS": 3.79, "HSE06, relaxed": 3.35}], "agreement": {"margin": 0.05, "all methods": {"on_each_member's_sign": {"agree": 6, "disagree": 0}, "on_each_pair's_order": {"agree": 13, "disagree": 0, "too_close_to_tell": 2}}, "HSE06 against r²SCAN": {"on_each_member's_sign": {"agree": 6, "disagree": 0}, "on_each_pair's_order": {"agree": 14, "disagree": 0, "too_close_to_tell": 1}, "mean_difference": -0.0283, "mean_absolute_difference_as_percent_of_the_mean_size": 2.2, "mean_absolute_difference_in_changes_between_members_as_percent_of_their_mean_size": 15.4}, "DD-PBE0 against r²SCAN": {"on_each_member's_sign": {"agree": 6, "disagree": 0}, "on_each_pair's_order": {"agree": 15, "disagree": 0}, "mean_difference": 0.335, "mean_absolute_difference_as_percent_of_the_mean_size": 12.4, "mean_absolute_difference_in_changes_between_members_as_percent_of_their_mean_size": 16.1}, "HISS against r²SCAN": {"on_each_member's_sign": {"agree": 6, "disagree": 0}, "on_each_pair's_order": {"agree": 14, "disagree": 0, "too_close_to_tell": 1}, "mean_difference": 0.563, "mean_absolute_difference_as_percent_of_the_mean_size": 20.8, "mean_absolute_difference_in_changes_between_members_as_percent_of_their_mean_size": 26.8}, "HSE06, relaxed against r²SCAN": {"on_each_member's_sign": {"agree": 6, "disagree": 0}, "on_each_pair's_order": {"agree": 14, "disagree": 0, "too_close_to_tell": 1}, "mean_difference": 0.055, "mean_absolute_difference_as_percent_of_the_mean_size": 2.3, "mean_absolute_difference_in_changes_between_members_as_percent_of_their_mean_size": 14.3}}}, {"quantity": "the formation energy at charge −1, in eV", "methods_and_checks": ["Plane-wave PAW DFT, in periodic amorphous cells of 52 to 72 metal atoms that a learned potential quenched and r²SCAN relaxed. r²SCAN found the structures, and the hybrids are single points there. DD-PBE0 has 1/ε∞ of exact exchange, and HISS is a double range-separated hybrid. \"HSE06, relaxed\" is no single point, but has each structure converged again in HSE06. At each charge DFT relaxed starting structures about the site, and for a full shell that stayed there a learned potential proposed more. The lowest form at the site was taken, which needn't be the lowest in the cell. Where hops were searched, it then settled, step by step, into any lower minimum that it reaches with its electrons kept, either over less than 0.2 eV or, if that minimum is no hop away, by a way no higher than its lowest hop. Values are for the settled form unless they say otherwise. Only forms with the H on metal were searched, and a hydroxyl beside trapped electrons may lie lower, as one did by 1.1 eV in r²SCAN in a cell of amorphous SnO₂. Further electrons count as the defect's if a metal within 4.2 Å of the H has a good share of them, so their trap may be a new bond beside it. Some starts at −1 moved metals, an O or the H by 1 to 3 Å to make room for one, and how fast such a form arises is unknown. The learned potential followed up only the first round of those starts, and only where that gave a new or lower form. A formation energy has the Fermi level at the conduction edge, counts O from ½O₂ and H from ½H₂ at rest, and has Kumagai and Oba's correction for a charge's images. A level (q/q′) is the Fermi level at which those charges tie. Levels are counted from the same method's conduction edge in the perfect cell, with its atoms at rest, so a negative one is in the gap and a positive one in the band. A site that has no such form, as one that traps nothing, has no value. A random sample of defects was repeated, across some tens of amorphous oxides of In or Sn with various other cations. From each method's conduction edge, 136 levels lay on average 0.53 eV higher in r²SCAN than in the RPA with G₀W₀'s edge, and 0.38 higher in HSE06 (20 and 14% of G₀W₀'s gap). DD-PBE0's and HISS's differed from the RPA's by 2 and 4% of it (root mean squares), though their gaps are 19 and 23% wider. None of those was a one-electron level, or that of a hydroxyl's own search. Shallow forms may ionise in a larger cell. Nothing that this method gives for defects in this film has been checked against measurements. Against six measured amorphous oxides with Sn or Mg, HSE06's gaps were on average 31% too narrow, and HISS's and DD-PBE0's 12 and 15% off (root mean squares). What follows is of the same method in oxides of In, Ga and Zn alone. We found no measured thermodynamic level or formation energy of this defect in an amorphous film, so those and their trends with composition are unchecked. In crystalline ZnO, r²SCAN makes H on an O site a shallow donor, as is observed. Five of hydrogen's harmonic wavenumbers in crystalline ZnO and In₂O₃ were 5.3% from measured ones in r²SCAN (root mean square, with the stretches' anharmonicity taken out), which just misses our bar of 5%. This defect's two were 8% low and 5% high. HSE06's gap of amorphous InGaZnO₄ is 21% under measured ones, and DD-PBE0's and HISS's are 8 to 9% over."], "members": [{"member": "cell 1, site 100 (Sn2Zn)", "r²SCAN": 3.78, "HSE06": 3.47, "DD-PBE0": 3.16, "HISS": 3.47, "HSE06, relaxed": 3.4}, {"member": "cell 2, site 141 (SnZn3)", "note": "Its trapped form is shallow in r²SCAN.", "r²SCAN": 3.36, "HSE06": 3.13, "DD-PBE0": 2.82, "HISS": 3.17, "HSE06, relaxed": 3.02}, {"member": "cell 3, site 63 (SnZn2)", "r²SCAN": 4.09, "HSE06": 3.78, "DD-PBE0": 3.44, "HISS": 3.67, "HSE06, relaxed": 3.7}, {"member": "cell 4, site 80 (Sn2Zn)", "r²SCAN": 5.16, "HSE06": 4.83, "DD-PBE0": 4.51, "HISS": 4.82, "HSE06, relaxed": 4.77}, {"member": "cell 5, site 150 (Sn3)", "note": "Its trapped form is shallow in r²SCAN.", "r²SCAN": 5.03, "HSE06": 4.69, "DD-PBE0": 4.39, "HISS": 4.81, "HSE06, relaxed": 4.59}, {"member": "cell 6, site 85 (Sn3Zn)", "r²SCAN": 4.47, "HSE06": 3.97, "DD-PBE0": 3.64, "HISS": 3.8, "HSE06, relaxed": 3.99}], "agreement": {"margin": 0.05, "all methods": {"on_each_member's_sign": {"agree": 6, "disagree": 0}, "on_each_pair's_order": {"agree": 14, "disagree": 0, "too_close_to_tell": 1}}, "HSE06 against r²SCAN": {"on_each_member's_sign": {"agree": 6, "disagree": 0}, "on_each_pair's_order": {"agree": 15, "disagree": 0}, "mean_difference": -0.337, "mean_absolute_difference_as_percent_of_the_mean_size": 7.8, "mean_absolute_difference_in_changes_between_members_as_percent_of_their_mean_size": 11.1}, "DD-PBE0 against r²SCAN": {"on_each_member's_sign": {"agree": 6, "disagree": 0}, "on_each_pair's_order": {"agree": 15, "disagree": 0}, "mean_difference": -0.655, "mean_absolute_difference_as_percent_of_the_mean_size": 15.2, "mean_absolute_difference_in_changes_between_members_as_percent_of_their_mean_size": 11.8}, "HISS against r²SCAN": {"on_each_member's_sign": {"agree": 6, "disagree": 0}, "on_each_pair's_order": {"agree": 14, "disagree": 0, "too_close_to_tell": 1}, "mean_difference": -0.358, "mean_absolute_difference_as_percent_of_the_mean_size": 8.3, "mean_absolute_difference_in_changes_between_members_as_percent_of_their_mean_size": 23.1}, "HSE06, relaxed against r²SCAN": {"on_each_member's_sign": {"agree": 6, "disagree": 0}, "on_each_pair's_order": {"agree": 15, "disagree": 0}, "mean_difference": -0.403, "mean_absolute_difference_as_percent_of_the_mean_size": 9.3, "mean_absolute_difference_in_changes_between_members_as_percent_of_their_mean_size": 6.7}}}, {"quantity": "the energy of filling the same site's vacancy from H₂, from charge 0 to +1, for each H and with electrons at the conduction edge, in eV", "methods_and_checks": ["Plane-wave PAW DFT, in periodic amorphous cells of 52 to 72 metal atoms that a learned potential quenched and r²SCAN relaxed. r²SCAN found the structures, and the hybrids are single points there. DD-PBE0 has 1/ε∞ of exact exchange, and HISS is a double range-separated hybrid. \"HSE06, relaxed\" is no single point, but has each structure converged again in HSE06. At each charge DFT relaxed starting structures about the site, and for a full shell that stayed there a learned potential proposed more. The lowest form at the site was taken, which needn't be the lowest in the cell. Where hops were searched, it then settled, step by step, into any lower minimum that it reaches with its electrons kept, either over less than 0.2 eV or, if that minimum is no hop away, by a way no higher than its lowest hop. Values are for the settled form unless they say otherwise. Only forms with the H on metal were searched, and a hydroxyl beside trapped electrons may lie lower, as one did by 1.1 eV in r²SCAN in a cell of amorphous SnO₂. Further electrons count as the defect's if a metal within 4.2 Å of the H has a good share of them, so their trap may be a new bond beside it. Some starts at −1 moved metals, an O or the H by 1 to 3 Å to make room for one, and how fast such a form arises is unknown. The learned potential followed up only the first round of those starts, and only where that gave a new or lower form. A formation energy has the Fermi level at the conduction edge, counts O from ½O₂ and H from ½H₂ at rest, and has Kumagai and Oba's correction for a charge's images. A level (q/q′) is the Fermi level at which those charges tie. Levels are counted from the same method's conduction edge in the perfect cell, with its atoms at rest, so a negative one is in the gap and a positive one in the band. A site that has no such form, as one that traps nothing, has no value. A random sample of defects was repeated, across some tens of amorphous oxides of In or Sn with various other cations. From each method's conduction edge, 136 levels lay on average 0.53 eV higher in r²SCAN than in the RPA with G₀W₀'s edge, and 0.38 higher in HSE06 (20 and 14% of G₀W₀'s gap). DD-PBE0's and HISS's differed from the RPA's by 2 and 4% of it (root mean squares), though their gaps are 19 and 23% wider. None of those was a one-electron level, or that of a hydroxyl's own search. Shallow forms may ionise in a larger cell. Nothing that this method gives for defects in this film has been checked against measurements. Against six measured amorphous oxides with Sn or Mg, HSE06's gaps were on average 31% too narrow, and HISS's and DD-PBE0's 12 and 15% off (root mean squares). What follows is of the same method in oxides of In, Ga and Zn alone. We found no measured thermodynamic level or formation energy of this defect in an amorphous film, so those and their trends with composition are unchecked. In crystalline ZnO, r²SCAN makes H on an O site a shallow donor, as is observed. Five of hydrogen's harmonic wavenumbers in crystalline ZnO and In₂O₃ were 5.3% from measured ones in r²SCAN (root mean square, with the stretches' anharmonicity taken out), which just misses our bar of 5%. This defect's two were 8% low and 5% high. HSE06's gap of amorphous InGaZnO₄ is 21% under measured ones, and DD-PBE0's and HISS's are 8 to 9% over."], "members": [{"member": "cell 1, site 100 (Sn2Zn)", "r²SCAN": -0.72, "HSE06": -0.6, "DD-PBE0": -0.27, "HISS": -0.4, "HSE06, relaxed": -0.55}, {"member": "cell 2, site 141 (SnZn3)", "r²SCAN": -1.2, "HSE06": -1.08, "DD-PBE0": -0.75, "HISS": -1.04, "HSE06, relaxed": -1.01}, {"member": "cell 3, site 63 (SnZn2)", "r²SCAN": -0.06, "HSE06": 0.17, "DD-PBE0": 0.52, "HISS": 0.57, "HSE06, relaxed": 0.24}, {"member": "cell 4, site 80 (Sn2Zn)", "r²SCAN": -1.44, "HSE06": -1.21, "DD-PBE0": -0.89, "HISS": -1.05, "HSE06, relaxed": -1.14}, {"member": "cell 5, site 150 (Sn3)", "note": "The bare vacancy is shallow in r²SCAN.", "r²SCAN": -0.79, "HSE06": -0.68, "DD-PBE0": -0.38, "HISS": -0.65, "HSE06, relaxed": -0.61}, {"member": "cell 6, site 85 (Sn3Zn)", "note": "The bare vacancy is shallow in r²SCAN.", "r²SCAN": -0.82, "HSE06": -0.71, "DD-PBE0": -0.42, "HISS": -0.67, "HSE06, relaxed": -0.61}], "agreement": {"margin": 0.05, "all methods": {"on_each_member's_sign": {"agree": 5, "disagree": 1}, "on_each_pair's_order": {"agree": 13, "disagree": 0, "too_close_to_tell": 2}}, "HSE06 against r²SCAN": {"on_each_member's_sign": {"agree": 5, "disagree": 1}, "on_each_pair's_order": {"agree": 14, "disagree": 0, "too_close_to_tell": 1}, "mean_difference": 0.153, "mean_absolute_difference_as_percent_of_the_mean_size": 18.3, "mean_absolute_difference_in_changes_between_members_as_percent_of_their_mean_size": 11.5}, "DD-PBE0 against r²SCAN": {"on_each_member's_sign": {"agree": 5, "disagree": 1}, "on_each_pair's_order": {"agree": 14, "disagree": 0, "too_close_to_tell": 1}, "mean_difference": 0.473, "mean_absolute_difference_as_percent_of_the_mean_size": 56.5, "mean_absolute_difference_in_changes_between_members_as_percent_of_their_mean_size": 15.8}, "HISS against r²SCAN": {"on_each_member's_sign": {"agree": 5, "disagree": 1}, "on_each_pair's_order": {"agree": 13, "disagree": 0, "too_close_to_tell": 2}, "mean_difference": 0.298, "mean_absolute_difference_as_percent_of_the_mean_size": 35.6, "mean_absolute_difference_in_changes_between_members_as_percent_of_their_mean_size": 39.8}, "HSE06, relaxed against r²SCAN": {"on_each_member's_sign": {"agree": 5, "disagree": 1}, "on_each_pair's_order": {"agree": 14, "disagree": 0, "too_close_to_tell": 1}, "mean_difference": 0.225, "mean_absolute_difference_as_percent_of_the_mean_size": 26.8, "mean_absolute_difference_in_changes_between_members_as_percent_of_their_mean_size": 12.3}}}, {"quantity": "the energy of filling the same site's vacancy from H₂, from charge +2 to +1, for each H and with electrons at the conduction edge, in eV", "methods_and_checks": ["Plane-wave PAW DFT, in periodic amorphous cells of 52 to 72 metal atoms that a learned potential quenched and r²SCAN relaxed. r²SCAN found the structures, and the hybrids are single points there. DD-PBE0 has 1/ε∞ of exact exchange, and HISS is a double range-separated hybrid. \"HSE06, relaxed\" is no single point, but has each structure converged again in HSE06. At each charge DFT relaxed starting structures about the site, and for a full shell that stayed there a learned potential proposed more. The lowest form at the site was taken, which needn't be the lowest in the cell. Where hops were searched, it then settled, step by step, into any lower minimum that it reaches with its electrons kept, either over less than 0.2 eV or, if that minimum is no hop away, by a way no higher than its lowest hop. Values are for the settled form unless they say otherwise. Only forms with the H on metal were searched, and a hydroxyl beside trapped electrons may lie lower, as one did by 1.1 eV in r²SCAN in a cell of amorphous SnO₂. Further electrons count as the defect's if a metal within 4.2 Å of the H has a good share of them, so their trap may be a new bond beside it. Some starts at −1 moved metals, an O or the H by 1 to 3 Å to make room for one, and how fast such a form arises is unknown. The learned potential followed up only the first round of those starts, and only where that gave a new or lower form. A formation energy has the Fermi level at the conduction edge, counts O from ½O₂ and H from ½H₂ at rest, and has Kumagai and Oba's correction for a charge's images. A level (q/q′) is the Fermi level at which those charges tie. Levels are counted from the same method's conduction edge in the perfect cell, with its atoms at rest, so a negative one is in the gap and a positive one in the band. A site that has no such form, as one that traps nothing, has no value. A random sample of defects was repeated, across some tens of amorphous oxides of In or Sn with various other cations. From each method's conduction edge, 136 levels lay on average 0.53 eV higher in r²SCAN than in the RPA with G₀W₀'s edge, and 0.38 higher in HSE06 (20 and 14% of G₀W₀'s gap). DD-PBE0's and HISS's differed from the RPA's by 2 and 4% of it (root mean squares), though their gaps are 19 and 23% wider. None of those was a one-electron level, or that of a hydroxyl's own search. Shallow forms may ionise in a larger cell. Nothing that this method gives for defects in this film has been checked against measurements. Against six measured amorphous oxides with Sn or Mg, HSE06's gaps were on average 31% too narrow, and HISS's and DD-PBE0's 12 and 15% off (root mean squares). What follows is of the same method in oxides of In, Ga and Zn alone. We found no measured thermodynamic level or formation energy of this defect in an amorphous film, so those and their trends with composition are unchecked. In crystalline ZnO, r²SCAN makes H on an O site a shallow donor, as is observed. Five of hydrogen's harmonic wavenumbers in crystalline ZnO and In₂O₃ were 5.3% from measured ones in r²SCAN (root mean square, with the stretches' anharmonicity taken out), which just misses our bar of 5%. This defect's two were 8% low and 5% high. HSE06's gap of amorphous InGaZnO₄ is 21% under measured ones, and DD-PBE0's and HISS's are 8 to 9% over."], "members": [{"member": "cell 1, site 100 (Sn2Zn)", "r²SCAN": -0.59, "HSE06": -0.81, "DD-PBE0": -1.18, "HISS": -1.36, "HSE06, relaxed": -0.85}, {"member": "cell 2, site 141 (SnZn3)", "r²SCAN": -0.36, "HSE06": -0.56, "DD-PBE0": -0.93, "HISS": -1.24, "HSE06, relaxed": -0.61}, {"member": "cell 3, site 63 (SnZn2)", "r²SCAN": 0.16, "HSE06": 0.25, "DD-PBE0": -0.09, "HISS": 0.12, "HSE06, relaxed": 0.17}, {"member": "cell 4, site 80 (Sn2Zn)", "r²SCAN": -0.06, "HSE06": -0.17, "DD-PBE0": -0.54, "HISS": -0.74}, {"member": "cell 5, site 150 (Sn3)", "r²SCAN": -0.05, "HSE06": -0.17, "DD-PBE0": -0.53, "HISS": -0.62, "HSE06, relaxed": -0.24}, {"member": "cell 6, site 85 (Sn3Zn)", "r²SCAN": -0.44, "HSE06": -0.59, "DD-PBE0": -0.96, "HISS": -1.03, "HSE06, relaxed": -0.66}], "agreement": {"margin": 0.05, "all methods": {"on_each_member's_sign": {"agree": 4, "disagree": 1, "too_close_to_tell": 1}, "on_each_pair's_order": {"agree": 13, "disagree": 1, "too_close_to_tell": 1}}, "HSE06 against r²SCAN": {"on_each_member's_sign": {"agree": 5, "disagree": 0, "too_close_to_tell": 1}, "on_each_pair's_order": {"agree": 13, "disagree": 0, "too_close_to_tell": 2}, "mean_difference": -0.118, "mean_absolute_difference_as_percent_of_the_mean_size": 53.6, "mean_absolute_difference_in_changes_between_members_as_percent_of_their_mean_size": 35.4}, "DD-PBE0 against r²SCAN": {"on_each_member's_sign": {"agree": 4, "disagree": 1, "too_close_to_tell": 1}, "on_each_pair's_order": {"agree": 13, "disagree": 0, "too_close_to_tell": 2}, "mean_difference": -0.482, "mean_absolute_difference_as_percent_of_the_mean_size": 174.1, "mean_absolute_difference_in_changes_between_members_as_percent_of_their_mean_size": 38.5}, "HISS against r²SCAN": {"on_each_member's_sign": {"agree": 5, "disagree": 0, "too_close_to_tell": 1}, "on_each_pair's_order": {"agree": 13, "disagree": 1, "too_close_to_tell": 1}, "mean_difference": -0.588, "mean_absolute_difference_as_percent_of_the_mean_size": 212.7, "mean_absolute_difference_in_changes_between_members_as_percent_of_their_mean_size": 93.7}, "HSE06, relaxed against r²SCAN": {"on_each_member's_sign": {"agree": 4, "disagree": 0, "too_close_to_tell": 1}, "on_each_pair's_order": {"agree": 9, "disagree": 0, "too_close_to_tell": 1}, "mean_difference": -0.182, "mean_absolute_difference_as_percent_of_the_mean_size": 58.1, "mean_absolute_difference_in_changes_between_members_as_percent_of_their_mean_size": 31.7}}}, {"quantity": "the barrier of the lowest hop found at charge +1 (from H on metal to a hydroxyl), in eV", "methods_and_checks": ["Plane-wave PAW DFT, in periodic amorphous cells of 52 to 72 metal atoms that a learned potential quenched and r²SCAN relaxed. r²SCAN found the structures, and the hybrids are single points there. DD-PBE0 has 1/ε∞ of exact exchange, and HISS is a double range-separated hybrid. \"HSE06, relaxed\" is no single point, but has each structure converged again in HSE06. At each charge DFT relaxed starting structures about the site, and for a full shell that stayed there a learned potential proposed more. The lowest form at the site was taken, which needn't be the lowest in the cell. Where hops were searched, it then settled, step by step, into any lower minimum that it reaches with its electrons kept, either over less than 0.2 eV or, if that minimum is no hop away, by a way no higher than its lowest hop. Values are for the settled form unless they say otherwise. Only forms with the H on metal were searched, and a hydroxyl beside trapped electrons may lie lower, as one did by 1.1 eV in r²SCAN in a cell of amorphous SnO₂. Further electrons count as the defect's if a metal within 4.2 Å of the H has a good share of them, so their trap may be a new bond beside it. Some starts at −1 moved metals, an O or the H by 1 to 3 Å to make room for one, and how fast such a form arises is unknown. The learned potential followed up only the first round of those starts, and only where that gave a new or lower form. A hop moves an O or H by over 1.5 Å to another site, or changes what an H is bonded to. It keeps any trapped electrons at every minimum and saddle on its way, and in r²SCAN has a barrier back of at least 0.15 eV. Its barrier is r²SCAN's highest saddle over the start, with no zero-point energy or correction for images. Where it has several, those within 0.1 eV of that one were tested too, and some lower ones, as where its prefactor is large. Its rate adds the waiting time over any of them that lengthens the wait by a quarter or more in some method. An untested one may still be the slowest. A rate is along that one way, and counts no time in any minimum but the start. A hop's end may fall further. A single hop may be undone, so these aren't the activation energies of diffusion. A hop is a site's lowest of its sort in r²SCAN, even where the defect would sooner ionise. A site has no value where none of that sort was converged, and may have none where its search suggests a lower one, so those that have one needn't be typical. Nor has it one in a method in which the hop is shallow, with a filled level at its start or a counted saddle over the conduction edge or within 0.3 eV of it. A random sample of defects was repeated, across some tens of amorphous oxides of In or Sn with various other cations. Against the RPA at the same structures, 227 barriers differed by 14% of their mean in r²SCAN, 8% in HSE06, 7% in DD-PBE0 and 18% in HISS (root mean squares). On average r²SCAN's were 7% lower, and HISS's 7% higher. The following tests are of the same methods in amorphous In–Ga–Zn oxides, and not in this film. Converged again in cells eight times as large, in r²SCAN at the lower cutoff, 61 barriers moved by 0.10 eV (root mean square; 12% of their mean), and most where the defect rearranges the film widely. Nine more had saddles whose filled level lay over r²SCAN's conduction edge or within 0.3 eV of it, and at least four of those ionised. Even with their electrons kept at the defect, the nine fell by 25% on average (17% in HSE06 at those structures), and two by over 75%. Nothing that this method gives for defects in this film has been checked against measurements. Against six measured amorphous oxides with Sn or Mg, HSE06's gaps were on average 31% too narrow, and HISS's and DD-PBE0's 12 and 15% off (root mean squares). What follows is of the same method in oxides of In, Ga and Zn alone. We found no measured barrier or rate that is known to be this defect's, so these values are unchecked. Models of films' anneals and transistors' drift that were built on like calculations have missed their tests against measurements."], "members": [{"member": "cell 1, site 100 (Sn2Zn)", "r²SCAN": 0.27, "HSE06": 0.27, "DD-PBE0": 0.29, "HISS": 0.4, "HSE06, relaxed": 0.27}, {"member": "cell 2, site 141 (SnZn3)", "r²SCAN": 1.66, "HSE06": 1.77, "DD-PBE0": 1.8, "HISS": 2.19, "HSE06, relaxed": 1.76}, {"member": "cell 3, site 63 (SnZn2)", "r²SCAN": 1.18, "HSE06": 1.24, "DD-PBE0": 1.26, "HISS": 1.34, "HSE06, relaxed": 1.24}, {"member": "cell 4, site 80 (Sn2Zn)", "note": "In r²SCAN it would probably ionise first.", "r²SCAN": 1.69, "HSE06": 1.67, "DD-PBE0": 1.67, "HISS": 1.72, "HSE06, relaxed": 1.66}, {"member": "cell 5, site 150 (Sn3)", "r²SCAN": 0.61, "HSE06": 0.63, "DD-PBE0": 0.65, "HISS": 0.81, "HSE06, relaxed": 0.64}, {"member": "cell 6, site 85 (Sn3Zn)", "r²SCAN": 0.94, "HSE06": 0.98, "DD-PBE0": 1.01, "HISS": 1.19, "HSE06, relaxed": 0.93}], "agreement": {"margin": 0.05, "all methods": {"on_each_member's_sign": {"agree": 6, "disagree": 0}, "on_each_pair's_order": {"agree": 14, "disagree": 0, "too_close_to_tell": 1}}, "HSE06 against r²SCAN": {"on_each_member's_sign": {"agree": 6, "disagree": 0}, "on_each_pair's_order": {"agree": 14, "disagree": 0, "too_close_to_tell": 1}, "mean_difference": 0.035, "mean_absolute_difference_as_percent_of_the_mean_size": 3.9, "mean_absolute_difference_in_changes_between_members_as_percent_of_their_mean_size": 8.1}, "DD-PBE0 against r²SCAN": {"on_each_member's_sign": {"agree": 6, "disagree": 0}, "on_each_pair's_order": {"agree": 14, "disagree": 0, "too_close_to_tell": 1}, "mean_difference": 0.055, "mean_absolute_difference_as_percent_of_the_mean_size": 5.8, "mean_absolute_difference_in_changes_between_members_as_percent_of_their_mean_size": 9.6}, "HISS against r²SCAN": {"on_each_member's_sign": {"agree": 6, "disagree": 0}, "on_each_pair's_order": {"agree": 14, "disagree": 0, "too_close_to_tell": 1}, "mean_difference": 0.217, "mean_absolute_difference_as_percent_of_the_mean_size": 20.5, "mean_absolute_difference_in_changes_between_members_as_percent_of_their_mean_size": 27.6}, "HSE06, relaxed against r²SCAN": {"on_each_member's_sign": {"agree": 6, "disagree": 0}, "on_each_pair's_order": {"agree": 14, "disagree": 0, "too_close_to_tell": 1}, "mean_difference": 0.025, "mean_absolute_difference_as_percent_of_the_mean_size": 3.6, "mean_absolute_difference_in_changes_between_members_as_percent_of_their_mean_size": 8.5}}}, {"quantity": "the barrier of the lowest hop found at charge +1 (H moves among the metals), in eV", "methods_and_checks": ["Plane-wave PAW DFT, in periodic amorphous cells of 52 to 72 metal atoms that a learned potential quenched and r²SCAN relaxed. r²SCAN found the structures, and the hybrids are single points there. DD-PBE0 has 1/ε∞ of exact exchange, and HISS is a double range-separated hybrid. \"HSE06, relaxed\" is no single point, but has each structure converged again in HSE06. At each charge DFT relaxed starting structures about the site, and for a full shell that stayed there a learned potential proposed more. The lowest form at the site was taken, which needn't be the lowest in the cell. Where hops were searched, it then settled, step by step, into any lower minimum that it reaches with its electrons kept, either over less than 0.2 eV or, if that minimum is no hop away, by a way no higher than its lowest hop. Values are for the settled form unless they say otherwise. Only forms with the H on metal were searched, and a hydroxyl beside trapped electrons may lie lower, as one did by 1.1 eV in r²SCAN in a cell of amorphous SnO₂. Further electrons count as the defect's if a metal within 4.2 Å of the H has a good share of them, so their trap may be a new bond beside it. Some starts at −1 moved metals, an O or the H by 1 to 3 Å to make room for one, and how fast such a form arises is unknown. The learned potential followed up only the first round of those starts, and only where that gave a new or lower form. A hop moves an O or H by over 1.5 Å to another site, or changes what an H is bonded to. It keeps any trapped electrons at every minimum and saddle on its way, and in r²SCAN has a barrier back of at least 0.15 eV. Its barrier is r²SCAN's highest saddle over the start, with no zero-point energy or correction for images. Where it has several, those within 0.1 eV of that one were tested too, and some lower ones, as where its prefactor is large. Its rate adds the waiting time over any of them that lengthens the wait by a quarter or more in some method. An untested one may still be the slowest. A rate is along that one way, and counts no time in any minimum but the start. A hop's end may fall further. A single hop may be undone, so these aren't the activation energies of diffusion. A hop is a site's lowest of its sort in r²SCAN, even where the defect would sooner ionise. A site has no value where none of that sort was converged, and may have none where its search suggests a lower one, so those that have one needn't be typical. Nor has it one in a method in which the hop is shallow, with a filled level at its start or a counted saddle over the conduction edge or within 0.3 eV of it. A random sample of defects was repeated, across some tens of amorphous oxides of In or Sn with various other cations. Against the RPA at the same structures, 227 barriers differed by 14% of their mean in r²SCAN, 8% in HSE06, 7% in DD-PBE0 and 18% in HISS (root mean squares). On average r²SCAN's were 7% lower, and HISS's 7% higher. The following tests are of the same methods in amorphous In–Ga–Zn oxides, and not in this film. Converged again in cells eight times as large, in r²SCAN at the lower cutoff, 61 barriers moved by 0.10 eV (root mean square; 12% of their mean), and most where the defect rearranges the film widely. Nine more had saddles whose filled level lay over r²SCAN's conduction edge or within 0.3 eV of it, and at least four of those ionised. Even with their electrons kept at the defect, the nine fell by 25% on average (17% in HSE06 at those structures), and two by over 75%. Nothing that this method gives for defects in this film has been checked against measurements. Against six measured amorphous oxides with Sn or Mg, HSE06's gaps were on average 31% too narrow, and HISS's and DD-PBE0's 12 and 15% off (root mean squares). What follows is of the same method in oxides of In, Ga and Zn alone. We found no measured barrier or rate that is known to be this defect's, so these values are unchecked. Models of films' anneals and transistors' drift that were built on like calculations have missed their tests against measurements."], "members": [{"member": "cell 1, site 100 (Sn2Zn)", "r²SCAN": 1.2, "HSE06": 1.33, "DD-PBE0": 1.36, "HISS": 1.62, "HSE06, relaxed": 1.33}, {"member": "cell 2, site 141 (SnZn3)", "r²SCAN": 1.92, "HSE06": 2.03, "DD-PBE0": 2.04, "HISS": 2.23, "HSE06, relaxed": 2.03}, {"member": "cell 3, site 63 (SnZn2)", "r²SCAN": 2.11, "HSE06": 2.1, "DD-PBE0": 2.11, "HISS": 2.13, "HSE06, relaxed": 2.11}, {"member": "cell 6, site 85 (Sn3Zn)", "r²SCAN": 2.17, "HSE06": 2.21, "DD-PBE0": 2.22, "HISS": 2.23, "HSE06, relaxed": 2.18}], "agreement": {"margin": 0.05, "all methods": {"on_each_member's_sign": {"agree": 4, "disagree": 0}, "on_each_pair's_order": {"agree": 4, "disagree": 1, "too_close_to_tell": 1}}, "HSE06 against r²SCAN": {"on_each_member's_sign": {"agree": 4, "disagree": 0}, "on_each_pair's_order": {"agree": 6, "disagree": 0}, "mean_difference": 0.0675, "mean_absolute_difference_as_percent_of_the_mean_size": 3.9, "mean_absolute_difference_in_changes_between_members_as_percent_of_their_mean_size": 15.8}, "DD-PBE0 against r²SCAN": {"on_each_member's_sign": {"agree": 4, "disagree": 0}, "on_each_pair's_order": {"agree": 6, "disagree": 0}, "mean_difference": 0.0825, "mean_absolute_difference_as_percent_of_the_mean_size": 4.5, "mean_absolute_difference_in_changes_between_members_as_percent_of_their_mean_size": 17.7}, "HISS against r²SCAN": {"on_each_member's_sign": {"agree": 4, "disagree": 0}, "on_each_pair's_order": {"agree": 4, "disagree": 1, "too_close_to_tell": 1}, "mean_difference": 0.203, "mean_absolute_difference_as_percent_of_the_mean_size": 10.9, "mean_absolute_difference_in_changes_between_members_as_percent_of_their_mean_size": 46.8}, "HSE06, relaxed against r²SCAN": {"on_each_member's_sign": {"agree": 4, "disagree": 0}, "on_each_pair's_order": {"agree": 6, "disagree": 0}, "mean_difference": 0.0625, "mean_absolute_difference_as_percent_of_the_mean_size": 3.4, "mean_absolute_difference_in_changes_between_members_as_percent_of_their_mean_size": 15.8}}}]}